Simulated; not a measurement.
{"step": "TiN* → Ti* + N*", "face": "TiN(100)", "about": "Part of a network of reactions for the thermal atomic layer deposition of TiN on itself. The slab was cut from the crystal at rev-vdW-DF2's lattice (a = 4.230 Å), and is 6.4 Å thick, with its lowest 50% of atoms held and N and Ti outermost. In rev-vdW-DF2 it had the lowest surface energy of 6 endings with the film's own formula, of 6 low-index faces that aren't polar, each in its smallest cell. In rev-vdW-DF2's tests of this slab with Cl, CO and an adatom, a finer k-mesh than the energies' moved an energy of adsorption by up to 0.03 eV (1.4%), a wider cell (where the site was the same) by 0.010 eV (0.5%), and more held layers by 0.12 eV (6.2%), where the percentages are of those energies' mean size. Its low work function can bring the program's warning of density in the vacuum, but 7.5 Å more vacuum moved the energies of NH₃, NH₂ and Br by under 0.001 eV (0.1% of their binding). Vibrations are taken on a rigid slab, so by the reduced mass the stretch of a bond to one of its N, other than H's, can be a quarter or more too low.", "method": "Plane-wave PAW DFT in our DFT code. rev-vdW-DF2 made the structures and vibrations, from starts that learned potentials proposed, and r²SCAN+rVV10, optB88-vdW and RPBE are single points on those structures. optB88-vdW is close kin to rev-vdW-DF2, so their agreement shows little, and RPBE has no dispersion, so it binds large fragments too weakly. A star marks what is adsorbed. Each fragment is alone in its cell on a clean face, where a film that grows is crowded and rough. Energies are electronic, with no zero-point energy unless they say so. The slab is Ti48N48, with its lowest 48 atoms held, in a cell of 1.07 nm² by 22.5 Å, with a dipole correction. Its k-mesh is 2×2 shifted for structures and 3×3 for energies, which are extrapolated from a Gaussian smearing of 0.2 eV. Each energy had a search for lower electronic states. rev-vdW-DF2's also tested for a magnet, and the other methods have spin only where it found one. Wavenumbers are with the slab held still, so by the reduced mass the stretch of a bond to one of its atoms is too low, by up to about half where that atom is much the lighter. Reactants and products are each at their lowest found, and apart, from runs that aren't among those timed here. Atoms count as bonded within 1.22 times the sum of their covalent radii plus 0.1 Å, and hollows of different stacking aren't told apart.", "search": "The learned potential PET-MAD began 18 scans and 40 guesses with the bonds half made, and refined the lowest, which it also tried at 24 other places. Another learned potential climbed from 32 copies of the lowest tops. DFT tried 4 of the lowest paths, and a lower one may exist. Moves between sites and conformers are taken to be faster than the step. One calculator jumped between all these structures, which is the likely cause of any warning on its trajectory's energy.", "known_errors": ["Against 15 barriers of small molecules on Ru, Rh, Ir and NiAl, derived from measurements (three are those of functionals that match molecular beams, one of them RPBE), the mean absolute error was 0.41 eV (46% of the mean size) in rev-vdW-DF2, 0.50 (55%) in r²SCAN+rVV10, 0.35 (39%) in optB88-vdW and 0.16 (18%) in RPBE. On average rev-vdW-DF2 put the 7 from the gas 0.56 eV (77%) too low, the 5 splittings on the surface 0.29 eV (31%) too low and the 3 recombinations 0.28 eV (22%) too high. In rev-vdW-DF2, 29 differences between them of over 0.2 eV (0.87 on average) were 58% off, and 86% had the right sign. So rev-vdW-DF2 missed our pass mark (0.2 eV and 25%, with differences under 50% off and 85% right in sign). RPBE met it. Trends between faces are barely tested. No measured case had a halogen, a precursor or a large ligand, or was on Mo or a silicide.", "In all 26 whole reactions that were checked against tabulated enthalpies (of metal halides, carbonyls and RuO₄), all four methods put the way from the gaseous precursor to the film too far uphill, by a mean 1.6 to 1.9 eV a molecule (47% to 57% of the mean size). Their spread doesn't show this error, and how it's shared among the steps is unknown.", "A random 162 steps were searched again on PET-MAD alone, about three times as hard and from another seed. In rev-vdW-DF2 its top was over 0.1 eV lower (about 14% of a typical barrier) in 24, and that much higher in 11. Only 10 of the lower ones were converged saddles that lead to the products, and those were at most 0.5 eV lower.", "As a test of the program alone, VASP made r²SCAN+rVV10 single points on the same structures for 1099 steps of smaller fragments without spin. Its barriers differed from our DFT code's by a mean 0.004 eV (0.6% of their mean size), and by at most 0.03."], "outcome": "The top is a saddle that was converged on DFT's forces, with a negative curvature along its mode. DFT relaxations from its two sides gave the structures before and after it. Those could stop at 0.05 eV/Å, so either may be a shelf and no true minimum.", "top_above_the_reactants_eV": {"rev-vdW-DF2": 3.08, "r²SCAN+rVV10": 3.18, "optB88-vdW": 3.16, "RPBE": 3.23, "range": "0.15 eV, 5% of their mean size (0.10 eV without RPBE)"}, "reaction_energy_eV": {"rev-vdW-DF2": 2.9, "r²SCAN+rVV10": 3.18, "optB88-vdW": 3.01, "RPBE": 3.13, "range": "0.28 eV, 9% of their mean size (0.28 eV without RPBE)", "signs": "agree"}, "rates": {"about": "By transition-state theory, at kT/h over the highest in free energy of the top and the two sides, with no tunnelling, diffusion or count of equivalent paths. Where two fragments meet, a constant is per site, and is to be multiplied by both coverages. The adsorbate's atoms vibrate harmonically on a rigid slab, with imaginary modes and those under 50 cm⁻¹ raised to that, which understates the entropy of what is loosely bound.", "°C": [200, 300, 400], "forward": {"rev-vdW-DF2_zero_point_change_to_the_top_eV": -0.02, "rev-vdW-DF2_prefactor_over_the_top_at_300_°C_per_s": "2.4e+12", "log10_rate_constant_per_s": {"rev-vdW-DF2": [-20.2, -14.5, -10.5], "r²SCAN+rVV10": [-21.4, -15.5, -11.3], "optB88-vdW": [-21.1, -15.2, -11.1], "RPBE": [-21.9, -15.9, -11.7], "range": [1.7, 1.4, 1.2], "range_without_RPBE": [1.2, 1.0, 0.8]}}, "backward": {"rev-vdW-DF2_zero_point_change_to_the_top_eV": -0.01, "rev-vdW-DF2_prefactor_over_the_top_at_300_°C_per_s": "5.7e+12", "log10_rate_constant_per_s": {"rev-vdW-DF2": [11.0, 11.4, 11.6], "r²SCAN+rVV10": [12.8, 12.8, 12.8], "optB88-vdW": [11.3, 11.6, 11.8], "RPBE": [11.8, 12.0, 12.1], "range": [1.8, 1.4, 1.2], "range_without_RPBE": [1.8, 1.4, 1.2]}}}, "in_rev-vdW-DF2": {"apart": {"TiN*": "Ti to 1 N and 4 Ti; N to 1 Ti", "Ti*": "Ti to 2 N and 2 Ti", "N*": "N to 1 N and 2 Ti"}, "along_the_path": {"before": {"eV_against_the_top_on_the_structures_mesh": -1.12, "parting_Ti1–N2_Å": 2.01, "bonded": "Ti to 2 N and 2 Ti; N to 1 N and 2 Ti"}, "top": {"eV_against_the_top_on_the_structures_mesh": 0.0, "parting_Ti1–N2_Å": 3.34, "bonded": "Ti to 1 N and 4 Ti; N to 1 N and 2 Ti"}, "after": {"eV_against_the_top_on_the_structures_mesh": -0.06, "parting_Ti1–N2_Å": 3.83, "bonded": "Ti to 1 N and 4 Ti; N to 1 N and 2 Ti"}}, "at_the_top": {"bonds_to_the_slab_Å": {"Ti1–N(s)": [1.87], "Ti1–Ti(s)": [2.71, 2.71, 3.2, 3.2], "N2–N(s)": [1.4], "N2–Ti(s)": [2.03, 2.03]}, "bader_charge_e": -0.24, "bader_charges_e": {"Ti1": 0.55, "N2": -0.8}, "work_function_eV": {"clean": 3.17, "with_it": 3.29}, "d_band_centre_of_the_bonded_atoms_when_clean_eV": 0.79, "moment_of_the_cell_μB": 1.29, "largest_move_of_a_slab_atom_Å": 0.18, "wavenumbers_cm-1": "68i 128 305 385 400 675", "structure_Å": "Ti1 0.00 0.00 1.79; N2 -1.82 -2.73 1.15; Ti(s) 0.86 -1.72 -0.13; Ti(s) -0.14 2.57 -0.11; Ti(s) 2.43 0.86 -0.11; Ti(s) -1.92 0.14 -0.13; N(s) 0.28 0.42 -0.02; Ti(s) -3.45 -2.52 -0.04; Ti(s) -1.00 -4.16 -0.04; N(s) -1.29 -1.94 0.11"}}, "run_times": ["a search for a fragment's poses with the learned potential PET-MAD (98 atoms): 118 s on 16 vCPUs (Intel Xeon).", "a search for a step's saddles with the learned potential PET-MAD (98 atoms): 405 s on 16 vCPUs (Intel Xeon).", "rev-vdW-DF2 search for a saddle and its ends in our DFT code, with the learned potential PET-MAD choosing the steps, 2 runs (98 atoms): 1,193 to 1,448 s each on 16 vCPUs (AMD EPYC).", "rev-vdW-DF2 relaxation of a slab in our DFT code (96 atoms): 72 s on 16 vCPUs (Intel Xeon).", "rev-vdW-DF2 single point on a slab in our DFT code, with a search for lower electronic states, 3 runs (96 to 98 atoms): 50 to 591 s each on 16 vCPUs (AMD EPYC, Intel Xeon).", "r²SCAN+rVV10 single point on a slab in our DFT code, with a search for lower electronic states, 2 runs (96 to 98 atoms): 131 to 778 s each on 16 vCPUs (AMD EPYC).", "optB88-vdW single point on a slab in our DFT code, with a search for lower electronic states, 2 runs (96 to 98 atoms): 105 to 274 s each on 16 vCPUs (AMD EPYC, Intel Xeon).", "RPBE single point on a slab in our DFT code, with a search for lower electronic states, 2 runs (96 to 98 atoms): 47 to 750 s each on 16 vCPUs (Intel Xeon).", "searches for saddles and their ends with a learned potential, and not DFT (98 atoms): 19 s on one shared H100.", "rev-vdW-DF2 force constants of an adsorbate by finite differences in our DFT code (98 atoms): 422 s on 16 vCPUs (Intel Xeon)."]}